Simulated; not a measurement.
{"formula": "La6RhIr2Au", "space_group": "R3", "property": "plasma frequency and Fermi velocity", "method": {"name": "r²SCAN", "program": "The DFT code and BoltzTraP2 26.3.1", "known_error": "In our tests on 28 metals, its plasma frequencies missed the measured ones by 13% in the median and were mostly too high, most of all in the magnets Fe and FeSn, at 1.7 and 2.6 times the measured."}, "notes": ["BoltzTraP2 interpolated the bands from 980 irreducible k-points. The sums over the Fermi surface are at 300 K, without spin–orbit coupling. The plasma frequency is Drude's, unscreened. All electrons are taken to have one mean free path λ, which isn't calculated. Correlations that make electrons heavier are left out."], "structure": {"cell": {"a": 7.345, "c": 20.221}, "sites": [["La", "9b", -0.0018, 0.3406, 0], ["La", "9b", 0.041, 0.6954, 0.8289], ["Rh", "3a", 0, 0, 0.0722], ["Ir", "3a", 0, 0, 0.2554], ["Ir", "3a", 0, 0, 0.75], ["Au", "3a", 0, 0, 0.568]], "relaxed_in": "r²SCAN", "starting_structure": "a calculated one from the Alexandria database"}, "values": {"plasma_frequency_eV": 1.84, "rms_fermi_velocity_1e5_m_per_s": 2.51, "resistivity_times_mean_free_path_1e-16_ohm_m2": 38.9, "lowest_plasma_frequency_eV": 1.82, "highest_plasma_frequency_eV": 1.88, "resistivity_times_mean_free_path_along_best_axis_1e-16_ohm_m2": 38.9, "resistivity_times_mean_free_path_along_worst_axis_1e-16_ohm_m2": 39.0}, "ground_state": {"method": "r²SCAN", "program": "dft", "energy_above_hull_meV_per_atom": 60, "magnetic_order": "none"}, "notes_on_the_results": {"notes": ["The plasma frequency is 1.82 eV in the ab plane and 1.88 along c, with a root mean square of 1.84. On their own k-mesh, these sums have 0.65 states per eV and atom at the Fermi level.", "The resistivity times λ is 38.9 × 10⁻¹⁶ Ω m² in the ab plane and 39.0 along c, with a harmonic mean of 38.9."]}, "run_times": {"this_property": ["r²SCAN single point with band energies, 7 runs (10 atoms, 162 k-points): from 20 s (bands at 56 k-points) to 92 s (bands at 980 k-points) on 16 vCPUs (AMD EPYC), summing to 6.7 min.", "BoltzTraP2, band interpolation and Boltzmann transport, 4 runs (10 atoms, 6 bands): from 3 s (56 irreducible k-points) to 6 s (980 irreducible k-points) on 4 vCPUs (AMD EPYC), summing to 16 s.", "Together these used 1.8 vCPU-hours."]}}